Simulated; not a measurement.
{"material": "amorphous Si₅₈Al₄₂ oxynitride with 28% N", "nominal_atomic_percent": {"Al": 16.34, "N": 17.11, "O": 43.99, "Si": 22.57}, "how_its_cells_were_made": "The learned potential PET-MAD-S 1.6 cooled 6 melts of about 101 atoms (starting temperature 3700 to 4300 K) at 82 to 95 K/ps, with its pressure corrected to DFT's, to 45% of their starting temperature, and then to 300 K in a few ps. VASP, in r²SCAN+rVV10 without spin, then relaxed each glass's atoms and volume at 0 K. Springs kept the hot anions from pairing. So fast a quench leaves more disorder than a real glass has, and the composition may really crystallise or unmix.", "cell": "Number 5 of 6. One cell's values scatter about the glass's.", "atoms_in_the_cell": {"Al": 17, "N": 17, "O": 44, "Si": 22}, "structure": {"method": "A learned potential's quench, last relaxed in r²SCAN+rVV10 by our DFT code.", "cubic_cell_side_angstrom": 10.495, "positions_angstrom": {"Al": [[5.63, 7.8, 4.45], [5.1, 1.58, 7.12], [6.52, 4.24, 2.7], [4.41, 0.37, 4.02], [2.07, 7.12, 7.01], [9.26, 5.66, 8.57], [1.2, 4.66, 0.13], [1.35, 1.49, 7.51], [1.03, 4.19, 6.17], [9.18, 8.62, 8.1], [3.29, 8.58, 5.2], [8.68, 0.84, 7.18], [3.25, 2.64, 4.97], [4.05, 0.41, 9.84], [3.47, 4.91, 1.41], [5.27, 7.45, 7.3], [6.72, 0.67, 0.98]], "N": [[10.0, 8.68, 9.87], [2.74, 9.63, 9.67], [0.09, 9.79, 4.26], [4.86, 5.64, 7.16], [2.95, 4.46, 10.22], [1.71, 10.29, 6.95], [10.1, 1.69, 7.95], [7.02, 2.98, 3.93], [9.45, 9.59, 6.45], [8.99, 6.96, 7.3], [8.5, 2.07, 5.71], [3.9, 1.9, 0.36], [8.6, 7.64, 4.48], [3.55, 8.24, 7.16], [4.38, 2.93, 8.17], [4.05, 6.95, 4.83], [8.31, 10.19, 8.85]], "O": [[5.81, 0.07, 10.01], [5.96, 7.17, 0.4], [4.17, 0.27, 8.01], [6.15, 4.43, 9.27], [9.79, 5.71, 3.01], [4.15, 6.33, 2.01], [9.98, 0.86, 0.5], [4.45, 1.44, 5.49], [10.46, 4.39, 7.65], [8.01, 6.37, 9.57], [8.34, 7.2, 1.61], [4.0, 8.84, 1.3], [1.45, 8.07, 5.62], [6.16, 8.59, 8.27], [7.93, 9.94, 0.99], [7.13, 2.31, 0.38], [8.57, 3.85, 9.11], [0.04, 5.89, 9.97], [1.5, 9.42, 1.75], [3.97, 4.18, 4.88], [0.77, 4.18, 4.45], [7.75, 10.37, 4.4], [0.96, 1.24, 2.68], [4.85, 3.75, 2.05], [1.63, 4.84, 1.95], [2.71, 10.0, 4.0], [1.08, 7.44, 8.31], [7.06, 5.76, 3.37], [6.64, 0.7, 7.42], [0.3, 3.3, 10.13], [1.88, 7.36, 0.36], [10.11, 3.32, 2.1], [2.27, 5.49, 6.39], [8.06, 5.03, 5.71], [8.77, 1.34, 2.74], [5.98, 8.15, 2.81], [6.34, 3.35, 6.72], [7.28, 4.8, 1.0], [1.9, 2.62, 6.16], [2.18, 1.97, 8.94], [3.47, 1.91, 3.29], [5.49, 0.93, 2.34], [4.92, 9.4, 4.86], [6.56, 7.36, 5.94]], "Si": [[6.64, 10.06, 8.64], [3.89, 5.55, 5.71], [0.34, 4.5, 2.96], [9.13, 10.04, 10.41], [5.02, 7.61, 1.66], [4.38, 2.14, 1.93], [7.28, 3.74, 10.18], [3.32, 2.96, 9.54], [8.97, 9.32, 4.74], [1.3, 10.21, 3.14], [8.44, 6.6, 3.12], [8.1, 6.7, 5.93], [10.1, 1.7, 1.9], [7.41, 6.5, 0.5], [5.4, 4.21, 7.84], [8.01, 1.54, 4.17], [2.95, 9.62, 7.96], [0.63, 9.49, 5.91], [10.05, 3.1, 8.75], [2.52, 8.84, 0.63], [0.61, 7.44, 9.84], [7.51, 3.48, 5.55]]}}, "density": {"method": "The volume that VASP's r²SCAN+rVV10 gave after the learned potential's quench.", "known_error": "It was 4% from the measured density (root mean square) in 45 oxide glasses and dense films.", "g_per_cm3": 2.9}, "thermal_conductivity": {"method": "Calculated by the harmonic theory of Allen and Feldman, in r²SCAN+rVV10 without spin, by our plane-wave PAW DFT code. That relaxed the cell's atoms again at its volume, to 0.003 eV/Å, and found its force constants by perturbation theory, at 500 eV and Γ. They were interpolated to 4×4×4 wavevectors, with the long-ranged forces of the Born charges. A mode's diffusivity sums its couplings to the others by the heat flux, and we gave that sum's delta function a Gaussian's standard deviation of 1.6 meV, which is four spacings of the lower half of the modes. The modes have Bose–Einstein statistics, and the structure is frozen at every temperature. Anharmonicity, the long free paths of sound waves, any electrons' heat and a film's interfaces are left out.", "known_error": "It usually reads low, and it failed its check on films. For about 55 bulk oxide glasses at room temperature, it gave a median 0.8 of the measured value, and 0.65 to 1.1 for eight in ten. About a quarter of those were measured as diffusivities, which we multiplied by our own heat capacities. For 19 oxide and nitride films the median was 0.8 too, but that range was 0.5 to 1.6, and it predicted the changes between one laboratory's films no better than assuming none. In–Zn and In–Ga–Zn oxides read 0.45 to 0.75, and no oxide of Hf or Zr could be checked. Other temperatures are nearly unchecked, and the cold values can be much lower still, as Si₃N₄'s was at 100 K.", "at_300_k_w_per_m_k": 1.25, "along_x_y_and_z_at_300_k_w_per_m_k": [1.14, 1.33, 1.28], "by_temperature_w_per_m_k": {"100 K": 0.502, "150 K": 0.78, "200 K": 0.987, "250 K": 1.14, "300 K": 1.25, "400 K": 1.4, "500 K": 1.49, "600 K": 1.55}}, "dielectric_response": {"method": "Perturbation theory in r²SCAN+rVV10 by our DFT code, on a shifted 2×2×2 mesh, with the ions' part from the harmonic modes at Γ. One soft mode can dominate that part in a cell.", "known_error": "These weren't themselves checked against measurements. In 356 oxide cells both constants were a median 2% above those of a method in VASP, whose static constant erred by about 25% against measured oxides. That one was 1.6 to 1.8 times too high for five of nine films with much La or Zr, and only 0.4 to 0.6 of the four highest measured constants, those of Nb₂O₅, SrTa₂O₆, LaLuO₃ and a bismuth borate.", "electronic_dielectric_constant": 2.99, "static_dielectric_constant": 7.6, "mean_born_charges_e": {"Al": 2.8, "N": -2.16, "O": -1.85, "Si": 3.21}}, "run_times": ["r²SCAN+rVV10 relaxation, perturbation theory with a field and Allen–Feldman sums in our DFT code (100 atoms): 361 s on 16 vCPUs (AMD EPYC)."]}